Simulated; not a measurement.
{"formula": "C2H6ClCuN7", "space_group": "P2_1/c", "property": "electric field gradients and quadrupole couplings", "method": {"name": "r²SCAN+rVV10", "program": "dft", "known_error": "In our tests on 74 crystals, none a known magnet or with a U, 83 quadrupole couplings lay typically 10% from the measured ones, but small ones can be far off, and in four salts with nearly degenerate d orbitals Fe's Mössbauer splittings were mostly 1.6 to 3 times too large."}, "notes": ["The gradients are for atoms at rest. Vzz is the tensor's principal value of largest size. A coupling is the size of eQVzz/h, for the isotope's tabulated quadrupole moment Q (Stone, IAEA, INDC(NDS)-0833, 2021). A site's number counts its element's sites in the structure's order.", "The gradients are those of the magnetic state, whose order, uneven filling of the orbitals or slight distortion can give a site a gradient or an asymmetry that the structure's symmetry forbids. Where it makes a site's atoms differ, the largest is given. An NQR line leaves out the hyperfine field of that order, which would split it.", "Our tests had no ²H, and no ¹⁴N in a molecule. Where water or a CH₃, NH₃ or NH₄ group turns, a measured coupling is an average, and can be far smaller.", "The remaining notes are on the crystal's structure and ground state.", "r²SCAN makes azides too stable beside N₂. So an azide can seem stable though the real one would release energy by giving off N₂.", "Without a U, the gap in r²SCAN+rVV10 of a compound with moments on an open d shell can be several times too narrow.", "r²SCAN+rVV10 can choose the wrong magnetic order, or give one to a crystal that really has none."], "caution": "Some of these results are doubtful; see the notes after them.", "values": {"sites": {"Cu": {"Vzz_1e21_V_per_m2": -9.79, "asymmetry": 0.17, "Vzz_axis": "at 83° to its shortest bond (to N)", "isotope": "63Cu", "quadrupole_coupling_size_MHz": 52.1, "highest_NQR_line_MHz": 26.2}, "C1": {"Vzz_1e21_V_per_m2": 5.16, "asymmetry": 0.17}, "C2": {"Vzz_1e21_V_per_m2": 2.82, "asymmetry": 0.53}, "N1": {"Vzz_1e21_V_per_m2": 7.1, "asymmetry": 0.29, "isotope": "14N", "quadrupole_coupling_size_MHz": 3.51, "highest_NQR_line_MHz": 2.89}, "N2": {"Vzz_1e21_V_per_m2": -0.84, "asymmetry": 0.2, "isotope": "14N", "quadrupole_coupling_size_MHz": 0.417, "highest_NQR_line_MHz": 0.334}, "N3": {"Vzz_1e21_V_per_m2": -1.74, "asymmetry": 0.95, "isotope": "14N", "quadrupole_coupling_size_MHz": 0.861, "highest_NQR_line_MHz": 0.85}, "N4": {"Vzz_1e21_V_per_m2": -2.8, "asymmetry": 0.23, "isotope": "14N", "quadrupole_coupling_size_MHz": 1.38, "highest_NQR_line_MHz": 1.12}, "N5": {"Vzz_1e21_V_per_m2": -5.5, "asymmetry": 0.38, "isotope": "14N", "quadrupole_coupling_size_MHz": 2.72, "highest_NQR_line_MHz": 2.29}, "N6": {"Vzz_1e21_V_per_m2": -0.86, "asymmetry": 0.1, "isotope": "14N", "quadrupole_coupling_size_MHz": 0.425, "highest_NQR_line_MHz": 0.33}, "N7": {"Vzz_1e21_V_per_m2": 6.24, "asymmetry": 0.42, "isotope": "14N", "quadrupole_coupling_size_MHz": 3.08, "highest_NQR_line_MHz": 2.64}, "H1": {"Vzz_1e21_V_per_m2": 2.66, "asymmetry": 0.05, "isotope": "2H", "quadrupole_coupling_size_MHz": 0.184, "highest_NQR_line_MHz": 0.14}, "H2": {"Vzz_1e21_V_per_m2": 3.37, "asymmetry": 0.09, "isotope": "2H", "quadrupole_coupling_size_MHz": 0.233, "highest_NQR_line_MHz": 0.18}, "H3": {"Vzz_1e21_V_per_m2": 2.74, "asymmetry": 0.06, "isotope": "2H", "quadrupole_coupling_size_MHz": 0.189, "highest_NQR_line_MHz": 0.145}, "H4": {"Vzz_1e21_V_per_m2": 2.7, "asymmetry": 0.04, "isotope": "2H", "quadrupole_coupling_size_MHz": 0.187, "highest_NQR_line_MHz": 0.142}, "H5": {"Vzz_1e21_V_per_m2": 3.35, "asymmetry": 0.09, "isotope": "2H", "quadrupole_coupling_size_MHz": 0.231, "highest_NQR_line_MHz": 0.179}, "H6": {"Vzz_1e21_V_per_m2": 2.66, "asymmetry": 0.06, "isotope": "2H", "quadrupole_coupling_size_MHz": 0.184, "highest_NQR_line_MHz": 0.14}, "Cl": {"Vzz_1e21_V_per_m2": 33.1, "asymmetry": 0.1, "isotope": "35Cl", "quadrupole_coupling_size_MHz": 65.4, "highest_NQR_line_MHz": 32.8}}}, "structure": {"cell": {"a": 5.421, "b": 11.106, "c": 12.211, "beta": 107.19}, "sites": [["Cu", "4e", 0.2469, 0.0697, 0.0067], ["C", "4e", 0.2141, 0.1317, 0.5433], ["C", "4e", 0.4261, 0.1799, 0.4994], ["N", "4e", 0.1244, 0.5613, 0.5928], ["N", "4e", 0.1712, 0.5422, 0.6946], ["N", "4e", 0.2205, 0.5253, 0.7911], ["N", "4e", 0.2504, 0.6671, 0.2114], ["N", "4e", 0.3423, 0.2127, 0.9272], ["N", "4e", 0.3265, 0.6139, 0.2962], ["N", "4e", 0.3987, 0.5583, 0.3837], ["H", "4e", 0.0379, 0.1145, 0.4741], ["H", "4e", 0.1914, 0.235, 0.8577], ["H", "4e", 0.2763, 0.0513, 0.5951], ["H", "4e", 0.4035, 0.7026, 0.9304], ["H", "4e", 0.4899, 0.1855, 0.897], ["H", "4e", 0.4791, 0.1082, 0.4491], ["Cl", "4e", 0.1254, 0.2394, 0.6367]], "relaxed_in": "r²SCAN+rVV10", "starting_structure": "a measured one from the Crystallography Open Database"}, "ground_state": {"method": "r²SCAN+rVV10", "program": "dft", "energy_above_hull_meV_per_atom": 399, "magnetic_order": "antiferromagnetic"}, "notes_on_the_results": {"notes": ["By Löwdin's projections, Cu's d orbitals hold 9.37 electrons, and dxy + dx²−y² − (dxz + dyz)/2 − dz² is −0.52, with z along the axis of Vzz. These counts move charge from anions to cations, so they compare only between sites with like neighbours, and to about 0.03 electron. A positive imbalance makes Vzz more positive, but uneven p orbitals, which aren't counted, often outweigh it.", "Where the asymmetry is near 1, Vzz's sign and axis say little.", "The remaining notes are on the crystal's structure and ground state.", "Its volume ends 8% smaller than in the measured structure from which it began. The calculation leaves out thermal and zero-point expansion."]}, "run_times": {"this_property": ["r²SCAN+rVV10 single point with electric field gradients (136 atoms, 36 k-points, spin-polarised): 3.7 min on 16 vCPUs (AMD EPYC).", "r²SCAN+rVV10 single point (136 atoms, 36 k-points, spin-polarised): 5.3 min on 16 vCPUs (AMD EPYC).", "Together these used 2.4 vCPU-hours."]}}